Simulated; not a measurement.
{"title": "SiH₂Cl* → SiH₂* + Cl*, at the two atoms of one dimer (Si–SiH₂Cl and Si–Cl) on Si(001)-2×1", "sort": "decomposition of an adsorbed fragment", "process": "epitaxy on Si from the vapour, or its doping, pretreatment or contamination", "equation": "SiH₂Cl* → SiH₂* + Cl*", "surface": "Si(001)-2×1: rows of dimers, eight to a cell. It is clean but for the reacting site. The site is the two atoms of one dimer (Si and Si), of which the first bears SiH₂Cl and the second Cl. In the equation, * marks a group on the surface.", "series": [{"series": "decomposition of an adsorbed fragment, as the reaction changes (crystal: Si; face: (001)-2×1; cover of the other sites: none; site: the two atoms of one dimer; other atom's group: Cl)", "what_changes": "the reaction", "here": "SiH₂Cl* → SiH₂* + Cl*, at the two atoms of one dimer (Si–SiH₂Cl and Si–Cl)"}, {"series": "decomposition of an adsorbed fragment, as the crystal changes (reaction: SiH₂Cl* → SiH₂* + Cl*; face: (001)-2×1; cover of the other sites: none; site: the two atoms of one dimer; other atom's group: Cl)", "what_changes": "the crystal", "here": "Si, at the two atoms of one dimer (Si–SiH₂Cl and Si–Cl)"}, {"series": "decomposition of an adsorbed fragment, as the crystal changes (reaction: SiH₂Cl* → SiH₂* + Cl*; face: (001)-2×1; cover of the other sites: none; other atom's group: Cl; strain: that of growth on Si; at the two atoms of one dimer (Si–SiH₂Cl and Si–Cl))", "what_changes": "the crystal", "here": "Si"}, {"series": "decomposition of an adsorbed fragment, as the face changes (reaction: SiH₂Cl* → SiH₂* + Cl*; crystal: Si; cover of the other sites: none; other atom's group: Cl)", "what_changes": "the face", "here": "(001)-2×1, at the two atoms of one dimer (Si–SiH₂Cl and Si–Cl)"}, {"series": "decomposition of an adsorbed fragment, as the site changes (reaction: SiH₂Cl* → SiH₂* + Cl*; crystal: Si; face: (001)-2×1; cover of the other sites: none; other atom's group: Cl)", "what_changes": "the site", "here": "at the two atoms of one dimer (Si–SiH₂Cl and Si–Cl)"}, {"series": "decomposition of an adsorbed fragment, as the site's atoms change (reaction: SiH₂Cl* → SiH₂* + Cl*; crystal: Si; face: (001)-2×1; cover of the other sites: none; site: the two atoms of one dimer; other atom's group: Cl)", "what_changes": "the site's atoms", "here": "at the two atoms of one dimer (Si–SiH₂Cl and Si–Cl)"}, {"series": "decomposition of an adsorbed fragment, as the strain changes (reaction: SiH₂Cl* → SiH₂* + Cl*; crystal: Si; face: (001)-2×1; cover of the other sites: none; other atom's group: Cl; at the two atoms of one dimer (Si–SiH₂Cl and Si–Cl))", "what_changes": "the strain", "here": "none"}, {"series": "decomposition of an adsorbed fragment, as the top layers change (reaction: SiH₂Cl* → SiH₂* + Cl*; crystal: Si; face: (001)-2×1; cover of the other sites: none; site: the two atoms of one dimer; other atom's group: Cl)", "what_changes": "the top layers", "here": "the crystal's own, at the two atoms of one dimer (Si–SiH₂Cl and Si–Cl)"}, {"series": "decomposition of an adsorbed fragment, as a guest atom changes (reaction: SiH₂Cl* → SiH₂* + Cl*; crystal: Si; face: (001)-2×1; cover of the other sites: none; other atom's group: Cl; at the two atoms of one dimer (Si–SiH₂Cl and Si–Cl))", "what_changes": "a guest atom", "here": "none"}], "method": {"slab": "The slab has 7 atomic layers, and was built at the bulk's r²SCAN+rVV10 lattice constants. Its lowest two layers are held, as is the underside's ending of H. The top's reconstruction and cover were chosen, and weren't tested against others. For this record DFT relaxed all but the 64 held atoms of the slab's 149 (Si₁₁₃H₃₄Cl₂), in a periodic cell of 15.37 by 15.37 Å at 90° (2.36 nm²) that is 25 Å high.", "dft": "Plane-wave PAW DFT in our DFT code, with a cutoff of 510 eV (around which the plane waves fade out), the single k-point (0.25, 0.25), Gaussian smearing of 0.02 eV and a dipole correction. Structures were converged on r²SCAN+rVV10's own forces, to 0.03 eV/Å unless a doubt says otherwise, by our optimiser, in which a learned potential only chooses the next point. Each energy is then a single point with a search for lower electronic states, magnetic ones included. The values in HSE06-D3(BJ), rev-vdW-DF2 and RPBE are such single points on r²SCAN+rVV10's structures, and not those methods' own minima or saddles. RPBE has no dispersion term, so can put a state that dispersion binds, as it does a large adsorbed molecule, far too high. The values on a finer k-mesh are single points on the same structures. VASP 6.6.1 repeated r²SCAN+rVV10's single points, with its own PAW datasets and a cutoff of 600 eV.", "search": "Paths were searched with the potential PET-MAD (PET-MAD-S 1.6, learned from r²SCAN without spin), with D3(BJ) added. From 13 choices of reacting atoms it relaxed 103 poses with the bonds half made, tried to climb from 16 of them to saddles, and drove the bonds from 10 other starts, and found 12 paths, repeats included. The choices were of these sorts: the group's Cl moves to a surface Si atom that is two bonds from its site, and its Si atom bonds to a surface Si atom that is bonded to its site; the group's Cl moves to a surface Si atom that is two bonds from its site, and its Si atom bonds to a surface Si atom that is two bonds from its site; the group's Cl moves to a surface Si atom that is two bonds from its site, and its Si atom bonds to a surface Si atom that is three or more bonds from its site; the group's Cl moves to a surface Si atom that is three or more bonds from its site, and its Si atom bonds to a surface Si atom that is bonded to its site; the group's Cl moves to a surface Si atom that is three or more bonds from its site, and its Si atom bonds to a surface Si atom that is two bonds from its site; the group's Cl moves to a surface Si atom that is three or more bonds from its site, and its Si atom bonds to a surface Si atom that is three or more bonds from its site. 3 of the lowest paths were then tried in DFT. The record gives one that runs downhill from the gas if there is one, and otherwise the lowest, preferring those without side reactions. Each saddle has a negative curvature in DFT, and was followed down on both sides. A lower path, or another reaction altogether, may exist.", "zero_point_terms": "They are harmonic, from the vibrations of 13 atoms at and around the reacting bonds, with all the others held. Each is for r²SCAN+rVV10's own states, and needn't suit a method whose value is between others.", "warnings": "The optimiser's points go through the program's interface for dynamics, which can warn of a trajectory's energy whenever the search jumps to an unrelated structure. A real change of electronic state at a given structure shows against its single point, and is then listed as a doubt."}, "known_errors": ["This sort of step missed our check against measurements. Against a barrier that we estimated from the measured lifetime of SiH₃ on Si(001) and an assumed prefactor, with zero-point terms added and the lowest of our mechanisms, r²SCAN+rVV10 was 0.34 eV too low (36% of its size). On the same structures the error was 0.34 eV (37%) in HSE06-D3(BJ), 0.53 eV (56%) in rev-vdW-DF2, 0.40 eV (43%) in RPBE.", "In 94 random steps of this kind, a second search with two to four times the tries found a path more than 0.1 eV lower, or one with no barrier, in 6, where barriers averaged 1.0 eV. Six slower ones hadn't ended, and neither search can find a mechanism that wasn't among its routes.", "On our structures, mostly of non-metals, VASP's single points repeated 133 of r²SCAN+rVV10's barriers to 0.008 eV on average (1% of their mean size), and 159 reaction energies to 0.012 eV (1%). A finer k-mesh moved such values by under 0.01 eV on average (under 1%), and by 0.17 eV at most.", "Energies are electronic ones, extrapolated to no smearing, with no zero-point, thermal or entropy terms and no spin–orbit coupling. They hold for this slab and coverage, and the slab's size wasn't varied for this case."], "doubts": ["Some of these results are doubtful; see the notes after them."], "reacting_bonds": {"site_and_mechanism": "the group's Cl moves to a surface Si atom that is three or more bonds from its site, and its Si atom bonds to a surface Si atom that is two bonds from its site", "bonds_to_form": ["Cl147–Si10", "Si146–Si7"], "bonds_to_break": ["Si146–Cl147"]}, "outcome": "One saddle was found on the path.", "values": [{"quantity": "barrier", "definition": "The energy of the saddle less that of the surface before the step.", "eV": {"r²SCAN+rVV10": 0.56, "HSE06-D3(BJ)": 0.55, "rev-vdW-DF2": 0.49, "RPBE": 0.72, "r²SCAN+rVV10 on a finer k-mesh": 0.56, "r²SCAN+rVV10 in VASP": 0.58}, "agreement": "The slab's 3 methods with dispersion span 0.07 eV, or 13% of r²SCAN+rVV10's value.", "zero_point_term_to_add_eV": {"r²SCAN+rVV10": -0.02}}, {"quantity": "reverse barrier", "definition": "The energy of the saddle less that of the path's end.", "eV": {"r²SCAN+rVV10": 1.17, "HSE06-D3(BJ)": 1.05, "rev-vdW-DF2": 0.78, "RPBE": 0.97, "r²SCAN+rVV10 on a finer k-mesh": 1.17, "r²SCAN+rVV10 in VASP": 1.18}, "agreement": "The slab's 3 methods with dispersion span 0.39 eV, or 33% of r²SCAN+rVV10's value.", "zero_point_term_to_add_eV": {"r²SCAN+rVV10": -0.02}}, {"quantity": "reaction energy", "definition": "The energy of the path's end less that of the surface before the step. It's negative where the step releases energy. The product is the minimum in which this path ends, relaxed again from a start with unpaired spins, and may not be the lowest.", "eV": {"r²SCAN+rVV10": -0.61, "HSE06-D3(BJ)": -0.49, "rev-vdW-DF2": -0.29, "RPBE": -0.25, "r²SCAN+rVV10 on a finer k-mesh": -0.61, "r²SCAN+rVV10 in VASP": -0.61}, "agreement": "The slab's 3 methods with dispersion agree on the sign, and span 0.32 eV, or 52% of r²SCAN+rVV10's value. RPBE, without dispersion, has the same sign as r²SCAN+rVV10.", "zero_point_term_to_add_eV": {"r²SCAN+rVV10": 0.0}}, {"quantity": "reaction energy to the lowest product found", "definition": "The same equation's energy, to the lowest product of a separate search over sites and conformers, which a learned potential proposed and DFT relaxed. No path to that product was calculated. This case's series take this value. Its route or site, before it relaxed: the group's Cl moves to a surface Si atom that is three or more bonds from its site, and its Si atom bonds to a surface Si atom that is two bonds from its site. In it Si7 is bonded to Si23, Si19, Si146 and Si8; Si8 is bonded to Cl147, Si24, Si20 and Si7; Si146 is bonded to H148, H149, Si7 and Si11; Cl147 is bonded to Si8.", "eV": {"r²SCAN+rVV10": -0.8, "HSE06-D3(BJ)": -0.75, "rev-vdW-DF2": -0.69, "RPBE": -0.65, "r²SCAN+rVV10 on a finer k-mesh": -0.81, "r²SCAN+rVV10 in VASP": -0.8}, "agreement": "The slab's 3 methods with dispersion agree on the sign, and span 0.11 eV, or 14% of r²SCAN+rVV10's value. RPBE, without dispersion, has the same sign as r²SCAN+rVV10."}], "rate_constants": {"about": "log₁₀ of rates in s⁻¹ over one saddle at one site, by harmonic transition-state theory. Each takes its method's energies, and r²SCAN+rVV10's quantum vibrations of the atoms that the zero-point terms cover, with those under 50 cm⁻¹ raised to that. The spread is that of the methods with dispersion. It isn't the whole error, since tunnelling, other paths, anharmonic motion and the other atoms' entropy are left out. None is given where a barrier is too low for the theory, or from a molecule that the method binds by under 3kT. They haven't been checked against measurements, and aren't rates of growth or etching.", "tables": [{"of": "From the surface before the step over the saddle.", "rates": [{"celsius": 400, "log10_per_second": {"r²SCAN+rVV10": 7.6, "HSE06-D3(BJ)": 7.7, "rev-vdW-DF2": 8.1, "RPBE": 6.4}, "spread_in_decades": 0.5}, {"celsius": 600, "log10_per_second": {"r²SCAN+rVV10": 8.6, "HSE06-D3(BJ)": 8.6, "rev-vdW-DF2": 9.0, "RPBE": 7.7}, "spread_in_decades": 0.4}, {"celsius": 800, "log10_per_second": {"r²SCAN+rVV10": 9.2, "HSE06-D3(BJ)": 9.2, "rev-vdW-DF2": 9.5, "RPBE": 8.4}, "spread_in_decades": 0.3}, {"celsius": 1000, "log10_per_second": {"r²SCAN+rVV10": 9.6, "HSE06-D3(BJ)": 9.6, "rev-vdW-DF2": 9.9, "RPBE": 9.0}, "spread_in_decades": 0.3}]}, {"of": "Backwards from the path's end over the saddle.", "rates": [{"celsius": 400, "log10_per_second": {"r²SCAN+rVV10": 4.0, "HSE06-D3(BJ)": 4.9, "rev-vdW-DF2": 6.9, "RPBE": 5.5}, "spread_in_decades": 2.9}, {"celsius": 600, "log10_per_second": {"r²SCAN+rVV10": 6.0, "HSE06-D3(BJ)": 6.7, "rev-vdW-DF2": 8.2, "RPBE": 7.1}, "spread_in_decades": 2.2}, {"celsius": 800, "log10_per_second": {"r²SCAN+rVV10": 7.2, "HSE06-D3(BJ)": 7.8, "rev-vdW-DF2": 9.1, "RPBE": 8.2}, "spread_in_decades": 1.9}, {"celsius": 1000, "log10_per_second": {"r²SCAN+rVV10": 8.1, "HSE06-D3(BJ)": 8.6, "rev-vdW-DF2": 9.6, "RPBE": 8.9}, "spread_in_decades": 1.5}]}]}, "notes": ["The search met a form of the surface 0.05 eV below the one that it began from, and energies count from the lower. A state that doesn't share that form may be too high by about as much.", "HSE06-D3(BJ)'s values are less sure, since the program warned of the surface before the step, the saddle and the path's end (dispersion reference change)."], "states": {"about": "All of these are r²SCAN+rVV10's, unless a key names another method. An atom's number is its place in the cell, and a bonded neighbour is any atom within about 1.3 times the sum of the covalent radii, which at a saddle can be a mere contact. Energies count from the surface before the step, with any arriving gas far away. An imaginary wavenumber is from DFT's curvature along a direction that the optimiser's model gave, so its size is a lower limit. Stiff vibrations are the harmonic ones above 1300 cm⁻¹, of the atoms around the reacting bonds alone. Bader's charges are left out where their basins were doubtful, and on a slab with covalent bonds between like atoms, where their signs can mislead. Löwdin's are on another scale, and are too positive by the electrons that their orbitals miss, as their mean shows. Atoms' moments are Hirshfeld's. A slab's gap and edges are those of the whole thin slab at its k-points, surface states and underside included, so they aren't the material's own. Those points omit Γ, so they can overstate even the slab's gap, and serve only to compare states. The dipole is the whole cell's, and is positive where its positive end is on top.", "in_order": [{"state": "the surface before the step", "is": "a minimum", "energy_eV": 0.0, "lengths_Å": {"Cl147–Si10": 3.56, "Si146–Si7": 4.81, "Si146–Cl147": 2.08}, "stiff_vibrations_per_cm": [2216, 2232], "bonded_neighbours_Å": {"Si7": "Si8 2.32, Si19 2.33, Si23 2.33", "Si10": "Si22 2.33, Si26 2.33, Si9 2.34", "Si146": "H149 1.48, H148 1.48, Cl147 2.08, Si11 2.33", "Cl147": "Si146 2.08"}, "loewdin_charges_e": {"Si7": 0.23, "Si10": 0.25, "Si146": 0.65, "Cl147": -0.26, "mean of all atoms": 0.04}, "gap_eV": {"r²SCAN+rVV10": 0.65, "HSE06-D3(BJ)": 1.03}, "band_edges_from_the_vacuum_eV": {"r²SCAN+rVV10": {"highest_filled": -5.38, "lowest_empty": -4.72}, "HSE06-D3(BJ)": {"highest_filled": -5.55, "lowest_empty": -4.52}}, "dipole_e_Å": -0.34}, {"state": "the path's start", "is": "a minimum", "energy_eV": 0.0, "lengths_Å": {"Cl147–Si10": 3.52, "Si146–Si7": 4.38, "Si146–Cl147": 2.08}}, {"state": "the saddle", "is": "a saddle", "energy_eV": 0.56, "lengths_Å": {"Cl147–Si10": 2.29, "Si146–Si7": 3.06, "Si146–Cl147": 2.51}, "angles_deg": {"Si146–Cl147–Si10": 114, "Cl147–Si146–Si7": 153}, "imaginary_wavenumber_per_cm": 175, "stiff_vibrations_per_cm": [2206, 2243], "bonded_neighbours_Å": {"Si7": "Si8 2.35, Si23 2.39, Si19 2.40", "Si10": "Cl147 2.29, Si26 2.34, Si22 2.35, Si9 2.49", "Si146": "H148 1.48, H149 1.48, Si11 2.37, Cl147 2.51", "Cl147": "Si10 2.29, Si146 2.51"}, "loewdin_charges_e": {"Si7": -0.14, "Si10": 0.3, "Si146": 0.53, "Cl147": -0.17, "mean of all atoms": 0.04}, "gap_eV": {"r²SCAN+rVV10": 0.55, "HSE06-D3(BJ)": 0.91}, "dipole_e_Å": -0.23}, {"state": "the path's end", "is": "a minimum", "energy_eV": -0.61, "lengths_Å": {"Cl147–Si10": 2.08, "Si146–Si7": 2.4, "Si146–Cl147": 4.25}, "stiff_vibrations_per_cm": [2166, 2189], "bonded_neighbours_Å": {"Si7": "Si23 2.35, Si8 2.39, Si146 2.40, Si19 2.40", "Si10": "Cl147 2.08, Si26 2.36, Si22 2.36, Si9 2.40", "Si146": "H149 1.49, H148 1.49, Si7 2.40, Si11 2.41", "Cl147": "Si10 2.08"}, "loewdin_charges_e": {"Si7": 0.01, "Si10": 0.38, "Si146": 0.36, "Cl147": -0.23, "mean of all atoms": 0.04}, "moments_muB": {"cell": 0.0, "Si8": 0.58, "Si9": -0.57}, "gap_eV": {"r²SCAN+rVV10": 0.64, "HSE06-D3(BJ)": 0.96}, "dipole_e_Å": -0.33}]}, "structures": {"about": "Positions in Å of the reacting groups and the atoms that hold them, with the vacuum along +z. The slab is periodic in its plane, so two bonded atoms may be printed a cell apart. The minima and saddles are r²SCAN+rVV10's.", "the path's start": "Si7 8.29 3.86 15.22; Si8 10.51 3.81 14.54; Si9 0.64 7.69 15.28; Si10 2.87 7.69 14.55; Si11 8.32 7.69 14.95; Si19 7.78 2.02 13.81; Si22 3.73 5.66 13.80; Si23 7.80 5.70 13.78; Si26 3.73 9.72 13.80; Si146 7.49 7.72 17.13; Cl147 5.42 7.90 16.96; H148 7.76 6.47 17.88; H149 7.95 8.89 17.91", "the saddle": "Si7 8.27 4.03 15.17; Si8 10.52 3.82 14.54; Si9 0.78 7.68 15.39; Si10 3.21 7.69 14.84; Si11 8.17 7.58 14.87; Si19 7.74 2.08 13.87; Si22 3.76 5.68 13.75; Si23 7.83 5.70 13.51; Si26 3.72 9.70 13.75; Si146 6.72 6.40 16.33; Cl147 4.65 7.79 16.61; H148 5.81 5.45 15.66; H149 6.83 6.22 17.79", "the path's end": "Si7 8.45 4.08 14.99; Si8 10.82 3.88 14.91; Si9 0.81 7.68 14.94; Si10 3.21 7.69 14.94; Si11 8.36 7.50 14.98; Si19 7.75 2.05 13.90; Si22 3.77 5.70 13.80; Si23 7.87 5.77 13.46; Si26 3.73 9.68 13.79; Si146 7.66 5.77 16.51; Cl147 3.92 7.74 16.90; H148 6.17 5.72 16.42; H149 8.06 5.78 17.94"}, "notes_on_the_results": {"doubts": ["A further relaxation, which began with an unpaired electron on each lone dangling bond, lowered the path's end by 0.27 eV in r²SCAN+rVV10, and the values use that form. The way to it wasn't calculated, and any other state with two such bonds may be too high by about as much.", "The program warned of the lowest product in HSE06-D3(BJ) (dispersion reference change)."]}, "run_times": ["relaxations with the learned potential PET-MAD and D3(BJ) (149 atoms): 81 s on 8 vCPUs (AMD EPYC).", "r²SCAN+rVV10 relaxation in our DFT code, with the learned potential PET-MAD choosing the steps, 20 runs (149 to 151 atoms): 72 to 446 s each on 16 vCPUs (AMD EPYC, Intel Xeon).", "r²SCAN+rVV10 single point in our DFT code, with a search for lower electronic states, 24 runs (149 atoms): 125 to 598 s each on 16 vCPUs (AMD EPYC, Intel Xeon).", "search for the step's paths with the learned potential PET-MAD and D3(BJ) (149 atoms): 3,061 s on 16 vCPUs (Intel Xeon).", "r²SCAN+rVV10 search for saddles and their ends in our DFT code, with the learned potential PET-MAD choosing the steps, 2 runs (149 atoms): 1,000 to 1,101 s each on 16 vCPUs (AMD EPYC).", "rev-vdW-DF2 single point in our DFT code, with a search for lower electronic states, 2 runs (149 atoms): 73 to 77 s each on 16 vCPUs (AMD EPYC).", "RPBE single point in our DFT code, with a search for lower electronic states, 2 runs (149 atoms): 49 to 77 s each on 16 vCPUs (AMD EPYC).", "HSE06-D3(BJ) single point in our DFT code, with a search for lower electronic states, 2 runs (149 atoms): 498 to 788 s each on 16 vCPUs (AMD EPYC, Intel Xeon).", "r²SCAN+rVV10 single point in our DFT code, with a search for lower electronic states, 2 runs (149 atoms): 373 to 443 s each on 32 vCPUs (AMD EPYC, Intel Xeon).", "rev-vdW-DF2 single points on 2 structures in our DFT code, with a search for lower electronic states, 2 runs (149 atoms): 223 to 228 s each on 16 vCPUs (AMD EPYC).", "RPBE single points on 2 structures in our DFT code, with a search for lower electronic states, 2 runs (149 atoms): 190 to 306 s each on 16 vCPUs (AMD EPYC, Intel Xeon).", "HSE06-D3(BJ) single points on 2 structures in our DFT code, with a search for lower electronic states (149 atoms): 977 s on 16 vCPUs (AMD EPYC).", "r²SCAN+rVV10 single points on 2 structures in our DFT code, with a search for lower electronic states, 2 runs (149 atoms): 556 to 994 s each on 60 vCPUs (AMD EPYC, Intel Xeon).", "r²SCAN+rVV10 force constants by finite differences in our DFT code, 5 runs (149 atoms): 743 to 6,405 s each on 16 vCPUs (AMD EPYC, Intel Xeon).", "HSE06-D3(BJ) single points on 2 structures in our DFT code, with a search for lower electronic states (149 atoms): 47 s on one H100.", "search for the lowest product with the learned potential PET-MAD and D3(BJ) (149 atoms): 718 s on 16 vCPUs (AMD EPYC)."]}